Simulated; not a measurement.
{"formula": "MgCo4Ga5", "space_group": "P4/mmm", "property": "electric field gradients and quadrupole couplings", "method": {"name": "r²SCAN", "program": "dft", "known_error": "In our tests on 74 crystals, none a known magnet or with a U, 83 quadrupole couplings lay typically 10% from the measured ones, but small ones can be far off, and in four salts with nearly degenerate d orbitals Fe's Mössbauer splittings were mostly 1.6 to 3 times too large."}, "notes": ["The gradients are for atoms at rest. Vzz is the tensor's principal value of largest size. A coupling is the size of eQVzz/h, for the isotope's tabulated quadrupole moment Q (Stone, IAEA, INDC(NDS)-0833, 2021). A site's number counts its element's sites in the structure's order.", "The gradients are those of the magnetic state, whose order, uneven filling of the orbitals or slight distortion can give a site a gradient or an asymmetry that the structure's symmetry forbids. Where it makes a site's atoms differ, the largest is given. An NQR line leaves out the hyperfine field of that order, which would split it.", "The remaining notes are on the crystal's structure and ground state.", "r²SCAN puts the magnetic metals Cr, Fe and Co too low in energy beside many of their compounds, so one that has been made can seem unstable, most of all where that element is among its competing phases.", "r²SCAN can give a metal moments that are too large, or that the real one lacks, and can choose the wrong order."], "caution": "Some of these results are doubtful; see the notes after them.", "structure": {"cell": {"a": 2.876, "c": 15.613}, "sites": [["Mg", "1a", 0, 0, 0], ["Co", "2g", 0, 0, 0.2292], ["Co", "2g", 0, 0, 0.4102], ["Ga", "1d", 0.5, 0.5, 0.5], ["Ga", "2h", 0.5, 0.5, 0.1371], ["Ga", "2h", 0.5, 0.5, 0.319]], "relaxed_in": "r²SCAN", "starting_structure": "a calculated one from the Alexandria database"}, "values": {"sites": {"Mg": {"Vzz_1e21_V_per_m2": 0.3, "asymmetry": 0.0, "isotope": "25Mg", "quadrupole_coupling_size_MHz": 1.46, "highest_NQR_line_MHz": 0.437}, "Co1": {"Vzz_1e21_V_per_m2": null}, "Co2": {"Vzz_1e21_V_per_m2": -2.11, "asymmetry": 0.0, "isotope": "59Co", "quadrupole_coupling_size_MHz": 21.4, "highest_NQR_line_MHz": 4.59}, "Ga1": {"Vzz_1e21_V_per_m2": 0.65, "asymmetry": 0.0, "Vzz_axis": "along c", "isotope": "69Ga", "quadrupole_coupling_size_MHz": 2.68, "highest_NQR_line_MHz": 1.34}, "Ga2": {"Vzz_1e21_V_per_m2": -2.23, "asymmetry": 0.0, "Vzz_axis": "along c", "isotope": "69Ga", "quadrupole_coupling_size_MHz": 9.21, "highest_NQR_line_MHz": 4.6}, "Ga3": {"Vzz_1e21_V_per_m2": 0.72, "asymmetry": 0.0, "Vzz_axis": "along c", "isotope": "69Ga", "quadrupole_coupling_size_MHz": 2.99, "highest_NQR_line_MHz": 1.5}}}, "ground_state": {"method": "r²SCAN", "program": "dft", "energy_above_hull_meV_per_atom": 61, "magnetic_order": "antiferromagnetic", "kind_of_order_is_decided_in_this_method": false}, "notes_on_the_results": {"notes": ["In 10²¹ V/m², Vzz comes out as −0.13 (asymmetry 0.00) at Co1. That isn't given as a value, since it changes much with the k-points.", "By Löwdin's projections, Ga1's p orbital along the axis of Vzz holds 0.80 electrons, and the two across it 0.81 each on average; Ga2's p orbital along the axis of Vzz holds 1.03 electrons, and the two across it 0.81 each on average; Ga3's p orbital along the axis of Vzz holds 0.79 electrons, and the two across it 0.82 each on average. These counts move charge from anions to cations, so they compare only between sites with like neighbours, and to about 0.03 electron. In our tests such counts followed large changes of a gradient, but not always those of about 10%.", "At Mg and Co2, a coarser mesh of k-points may change the gradient by up to a quarter, or by 0.04 × 10²¹ V/m² where it is small.", "The remaining notes are on the crystal's structure and ground state.", "The magnetic order is undecided, since the lowest states are too close to rank with confidence."]}, "run_times": {"this_property": ["r²SCAN single point with electric field gradients, 2 runs (20 atoms, spin-polarised): 47 s (324 k-points) and 89 s (722 k-points) on 16 vCPUs (Intel Xeon).", "r²SCAN single point (20 atoms, 392 k-points, spin-polarised): 90 s on 16 vCPUs (Intel Xeon).", "Together these used 60 vCPU-minutes."]}}